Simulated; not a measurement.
{"formula": "PdTe", "space_group": "P6_3/mmc", "property": "dilute substitutional solute", "of": {"solute": "Nb"}, "method": {"name": "r²SCAN supercell, relaxed in a fixed cell and corrected for its strain", "program": "dft", "known_error": "In pure non-magnetic metals, plain r²SCAN missed 22 measured heats of solution by 0.13 eV on average and up to 0.5, 32 changes of volume by 0.6 Å³ and up to 3.8, with transition metals' the worst, and 18 bindings with a vacancy by 0.07 eV and up to 0.2, and all three heats at saturation were 0.3 to 0.7 eV too high; no compound was checked."}, "notes": ["One atom of Nb took the place of one of Pd or Te in a supercell of 48 atoms that repeats every 10.1 Å, and the atoms were relaxed in the fixed cell. Each of two unlike sites was calculated.", "The values leave out spin–orbit coupling."], "caution": "The crystal's structure or ground state is in some doubt; see the notes after the results.", "structure": {"cell": {"a": 4.183, "c": 5.739}, "sites": [["Pd", "2a", 0, 0, 0], ["Te", "2c", "1/3", "2/3", 0.25]], "relaxed_in": "r²SCAN", "starting_structure": "a measured one from the Crystallography Open Database"}, "values": {"replaces": "Pd", "heat_of_solution_from_its_element_eV": 0.01, "chemical_potential_of_the_replaced_atom_for_that_heat_from_its_element_eV": -0.49, "heat_of_solution_at_saturation_eV": 1.41, "change_of_volume_Å3_per_solute_atom": 6.9, "solute_moment_μB": 1.0}, "ground_state": {"method": "r²SCAN", "program": "dft", "energy_above_hull_meV_per_atom": 23, "magnetic_order": "none"}, "notes_on_the_results": {"notes": ["Its heat of solution on Pd is 0.01 eV, counted from bcc Nb (space group Im-3m). By these energies the host lies above a mixture of other phases, and so can't grow in equilibrium. The conditions that those would set stand in for its growth, with a chemical potential, counted from the element at 0 K, of −0.49 eV for Pd. The heat would be 0.76 eV on Te. At saturation the heat on Pd is 1.41 eV, with chemical potentials, counted from the elements at 0 K, of −1.39 eV for Nb and −0.49 eV for Pd, in equilibrium with solid PdTe₂ from the Materials Project, solid Pd₃Te₂ from OQMD and solid Nb₂Pd₃Te₈ (structure by analogy). That heat depends on how stable solid Pd₃Te₂ and solid Nb₂Pd₃Te₈ really are, for which only a predicted structure was used. The higher the heat at saturation, the less dissolves. The host lies 23 meV per atom above its competing phases of other formulas, and is taken as level with them for the chemical potentials, which is a convention: setting them by the host and some of those phases could move a heat by many times that much.", "With the Nb on Pd, relaxing moves the nearest atoms: 6 Te by 0.03 Å outwards; 2 Pd by 0.04 Å outwards. The Nb stays on the site, and as nearest neighbours has 6 Te at 2.84 Å and 2 Pd at 2.91 Å. By the cell's stress and the host's bulk modulus, each atom of Nb would swell the crystal by 6.9 Å³, or 32% of a mean atom's volume. The Nb has a moment of 0.98 μB. A real solute's may fluctuate or be screened, which this calculation can't show, and its size and heat depend on it. The cell has a net moment of 1.43 μB, along the solute's.", "On Te the Nb would change the volume by −4.0 Å³, has next to no moment, and has 6 Pd at 2.69 Å.", "No site between the atoms was calculated. Each cell was relaxed again after the Nb had been pushed 0.3 Å off its place, so that no symmetry could hold it. That gained no more than 0.02 eV. A lower form may still have been missed. Zero-point motion and the entropy of vibrations are left out.", "The remaining notes are on the crystal's structure and ground state.", "Learned potentials relaxed some other structures of this formula and put them higher, and DFT didn't calculate them, so one may still be lower."]}, "run_times": {"this_property": ["Choice of a supercell: 2 s on 16 vCPUs (Intel Xeon).", "r²SCAN single point, 3 runs (4 atoms, 1,536 k-points): 10 to 16 s each on 4 vCPUs (Intel Xeon), summing to 40 s.", "r²SCAN relaxation in a fixed cell, 7 runs (48 atoms, 3×3×3 k-mesh): from 24 s (4 steps) to 3.1 min (spin-polarised, 6 steps) on 16 vCPUs (AMD EPYC), summing to 8.8 min.", "r²SCAN single point, 4 runs (48 atoms): from 41 s (3×3×3 k-mesh, spin-polarised) to 2.3 min (128 k-points, spin-polarised) on 16 vCPUs (AMD EPYC), summing to 5.6 min.", "Together these used 3.9 vCPU-hours.", "Its runs, timed or not, include those on the perfect crystal, but not any shared ones behind its elements' energies and its competing phases."]}}